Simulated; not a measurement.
{"formula": "Pb2HfTiO6", "space_group": "I4mm", "property": "relaxed structure and formation energy", "method": {"name": "r²SCAN", "program": "dft", "known_error": "On oxides and halides in our tests, it missed measured formation enthalpies by 0.07 eV per atom and volumes by 1% on average. Its competing phases and elements may have used any of our builds. Put on one zero, their energies agreed within 0.13 meV per atom in nine of ten, but about one magnetic run in fifty ended in another state."}, "notes": ["A learned potential took the relaxation's first steps, and DFT finished it. No distortion of lower symmetry was looked for, except any that an order of spins or orbitals brings, so the crystal may be unstable against one.", "The values with spin–orbit coupling rest on a further run, with no atom moved. All the others leave it out. In our tests on four compounds of Pb, formation energies lay 0.12 eV per atom below measured enthalpies on average without the coupling, and 0.03 below with it.", "The hull is built from a list of measured and predicted phases of these elements, in the same method. Most of those were relaxed by a learned potential and then loosely by DFT, which in a few left the potential's cell as it was.", "In our tests the cohesive energies of 22 transition metals missed by 0.4 eV per atom on average, and a compound carries its elements' errors in proportion.", "Without spin–orbit coupling, which lowers free atoms of Tl, Pb, Bi and Po, the cohesive energy is too high.", "A label such as O1 counts that element's sites, in the structure's order.", "The formation energy is relative to fcc Pb, hcp Hf, ω-Ti (lower in r²SCAN than its usual form) and O₂ molecules.", "Our list of phases has no other structure of this formula, so none was compared.", "The relaxed crystal is itself among the listed phases, one from the Materials Project.", "The gap in r²SCAN is typically 20 to 30% too narrow, by our tests."], "values": {"formation_energy_eV_per_atom": -2.636, "energy_above_hull_meV_per_atom": 26, "cohesive_energy_eV_per_atom": 6.01, "band_gap_eV": 2.64, "gap_is_direct": false, "least_direct_gap_eV": 3.09, "density_g_per_cm3": 9.15, "volume_Å3_per_atom": 13.38, "magnetic_order": "none", "formation_energy_with_spin_orbit_eV_per_atom": -2.57, "band_gap_with_spin_orbit_eV": 2.57, "least_direct_gap_with_spin_orbit_eV": 2.95, "dimensions_of_bonding": 3, "is_polar": true, "nearest_neighbours_Å": {"Ti–O": 1.82, "Hf–O": 1.94, "Pb–O": 2.55}, "neighbours": {"Pb": "8 O (4 at 2.55, 2 at 2.86 and 2 at 2.88 Å) [4 more O at 3.28 Å]", "Hf": "6 O (1 at 1.94, 4 at 2.08 and 1 at 2.35 Å) [HfO₆ octahedron, uneven bonds, angles 82 to 98°]", "Ti": "6 O (1 at 1.82, 4 at 1.98 and 1 at 2.21 Å) [TiO₆ octahedron, uneven bonds, angles 82 to 98°]", "O1": "1 Hf at 1.94 Å, 1 Ti at 2.21 Å (Hf–O–Ti 180°) and 4 Pb at 2.86 Å", "O2": "1 Ti at 1.82 Å, 1 Hf at 2.35 Å (Ti–O–Hf 180°) and 4 Pb at 2.88 Å", "O3": "1 Ti at 1.98 Å, 1 Hf at 2.08 Å (Ti–O–Hf 164°) and 2 Pb at 2.55 Å"}, "shortest_distances_of_other_pairs_Å": {"Pb–Ti": 3.39, "Pb–Hf": 3.39}, "lowest_mixture_of_other_formulas": [{"formula": "PbTiO3", "space_group": "P4mm", "share_of_atoms": 0.5, "formation_energy_eV_per_atom": -2.544, "structure_is_from": "the Materials Project"}, {"formula": "HfO2", "space_group": "P2_1/c", "share_of_atoms": 0.3, "formation_energy_eV_per_atom": -3.802, "structure_is_from": "the Materials Project"}, {"formula": "PbO", "space_group": "P4/nmm", "share_of_atoms": 0.2, "formation_energy_eV_per_atom": -1.248, "structure_is_from": "the Materials Project"}], "energy_above_that_mixture_meV_per_atom": 26}, "structure": {"cell": {"a": 5.671, "c": 8.318}, "sites": [["Pb", "4b", 0, 0.5, 0], ["Hf", "2a", 0, 0, 0.2241], ["Ti", "2a", 0, 0, 0.7225], ["O", "2a", 0, 0, 0.4571], ["O", "2a", 0, 0, 0.9414], ["O", "8c", 0.2438, 0.2438, 0.6885]], "relaxed_in": "r²SCAN", "before_relaxation": {"source": "a calculated one from the Materials Project", "space_group": "I4mm", "cell": {"a": 5.708, "c": 8.426}, "sites": [["Pb", "4b", 0, 0.5, 0], ["Hf", "2a", 0, 0, 0.2241], ["Ti", "2a", 0, 0, 0.724], ["O", "2a", 0, 0, 0.4555], ["O", "2a", 0, 0, 0.9421], ["O", "8c", 0.2441, 0.2441, 0.6889]]}}, "notes_on_the_results": {"notes": ["Through its 8 O, Pb shares faces with 4 Pb, 2 Hf and 2 Ti, and corners with 4 Pb, 2 Hf and 2 Ti. Through its 6 O, Hf shares faces with 4 Pb, and corners with 4 Pb and 6 Ti. Through its 6 O, Ti shares faces with 4 Pb, and corners with 4 Pb and 6 Hf.", "No moments survive from a start with parallel spins.", "The band gap is indirect, from the zone-boundary point k = (0.5, 0.5, 0) to Γ. The least direct gap lies at the zone-boundary point k = (0, 0, 1). Here k is in the reciprocal axes of the conventional cell."]}, "run_times": {"relaxation_and_ground_state": ["The learned potential PET-MAD, first guess at the structure, which DFT may not use (10 atoms): 12 s on 4 vCPUs (AMD EPYC).", "r²SCAN single point, 3 runs (10 atoms): from 6 s (75 k-points, spin-polarised) to 10 s (7×7×7 k-mesh) on 4 vCPUs, summing to 24 s.", "r²SCAN relaxation (10 atoms, 75 k-points, 5 steps): 9 s on 4 vCPUs (Intel Xeon 6975P-C).", "r²SCAN single point with band energies, 2 runs (10 atoms, 75 k-points): 8 s (bands at 18 k-points) and 19 s (bands at 64 k-points) on 4 vCPUs (Intel Xeon 6975P-C).", "r²SCAN+SOC single point with band energies (10 atoms, 75 k-points, bands at 10 k-points): 13 s on 4 vCPUs (AMD EPYC 9R45).", "Together these used 5.7 vCPU-minutes."]}}